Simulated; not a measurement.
{"series": "Ions by the loss of Br from CBrX, in the gas", "what_changes": "the ligand X", "about": "These values are gathered from the members' own records, and the series may have further members that aren't given here. A pair of members is compared in the methods that have both. The methods disagree on it if two put it in opposite orders, each by more than any stated margin, and it's otherwise too close to tell if one is within that margin. Signs are counted likewise. A percentage is null where the mean size is within the margin. Agreement between methods doesn't show that they're right.", "quantities": [{"quantity": "the threshold at 0 K of dissociative attachment, with the electron on what is lost, in eV", "methods_and_checks": ["A threshold is the least energy that an electron has to bring for the parts at rest, with no barrier or resonance calculated, and a negative one means that the step gives out energy. Single points in PySCF, in a triple-zeta basis with diffuse functions (quadruple zeta for CCSD(T)), on ωB97X-D3(BJ) structures, with a shared spin–orbit shift and, unless the value is vertical, zero-point energy. A member may never have been made. Each ion has the lowest form that any start reached. Other isomers weren't searched for, and may lie lower. Thresholds of attachment aren't checked against measurements."], "members": [{"member": "e⁻ + CHBr → CH + Br⁻ (X = H)", "note": "The methods disagree on the spin of CHBr: the triplet is lower in PBE0-D3(BJ), by up to 0.05 eV. The relaxed CHBr is taken as the singlet in every method. In the reference determinant of CCSD(T), CHBr is a mixture of spins (⟨S²⟩ is 0.43, against 0.00 for a pure singlet), which makes CCSD(T) less sure.", "ωB97M-V": 0.08, "PBE0-D3(BJ)": 0.18, "r²SCAN-D4": 0.34, "B2GP-PLYP-D3(BJ)": 0.01, "CCSD(T)": 0.01}, {"member": "e⁻ + CFBr → CF + Br⁻ (X = F)", "ωB97M-V": -0.58, "PBE0-D3(BJ)": -0.5, "r²SCAN-D4": -0.48, "B2GP-PLYP-D3(BJ)": -0.66, "CCSD(T)": -0.61}, {"member": "e⁻ + CClBr → CCl + Br⁻ (X = Cl)", "ωB97M-V": -0.67, "PBE0-D3(BJ)": -0.58, "r²SCAN-D4": -0.62, "B2GP-PLYP-D3(BJ)": -0.7, "CCSD(T)": -0.68}, {"member": "e⁻ + CBr2 → CBr + Br⁻ (X = Br)", "ωB97M-V": -0.6, "PBE0-D3(BJ)": -0.51, "r²SCAN-D4": -0.55, "B2GP-PLYP-D3(BJ)": -0.61, "CCSD(T)": -0.62}, {"member": "e⁻ + CBrI → CI + Br⁻ (X = I)", "ωB97M-V": -0.55, "PBE0-D3(BJ)": -0.48, "r²SCAN-D4": -0.53, "B2GP-PLYP-D3(BJ)": -0.55, "CCSD(T)": -0.6}], "agreement": {"margin": 0.05, "all methods": {"on_each_member's_sign": {"agree": 4, "disagree": 0, "too_close_to_tell": 1}, "on_each_pair's_order": {"agree": 6, "disagree": 0, "too_close_to_tell": 4}}, "PBE0-D3(BJ) against ωB97M-V": {"on_each_member's_sign": {"agree": 5, "disagree": 0}, "on_each_pair's_order": {"agree": 7, "disagree": 0, "too_close_to_tell": 3}, "mean_difference": 0.086, "mean_absolute_difference_as_percent_of_the_mean_size": 17.3, "mean_absolute_difference_in_changes_between_members_as_percent_of_their_mean_size": 4.5}, "r²SCAN-D4 against ωB97M-V": {"on_each_member's_sign": {"agree": 5, "disagree": 0}, "on_each_pair's_order": {"agree": 7, "disagree": 0, "too_close_to_tell": 3}, "mean_difference": 0.096, "mean_absolute_difference_as_percent_of_the_mean_size": 19.4, "mean_absolute_difference_in_changes_between_members_as_percent_of_their_mean_size": 34.2}, "B2GP-PLYP-D3(BJ) against ωB97M-V": {"on_each_member's_sign": {"agree": 4, "disagree": 0, "too_close_to_tell": 1}, "on_each_pair's_order": {"agree": 6, "disagree": 0, "too_close_to_tell": 4}, "mean_difference": -0.038, "mean_absolute_difference_as_percent_of_the_mean_size": 7.7, "mean_absolute_difference_in_changes_between_members_as_percent_of_their_mean_size": 14.2}, "CCSD(T) against ωB97M-V": {"on_each_member's_sign": {"agree": 4, "disagree": 0, "too_close_to_tell": 1}, "on_each_pair's_order": {"agree": 7, "disagree": 0, "too_close_to_tell": 3}, "mean_difference": -0.036, "mean_absolute_difference_as_percent_of_the_mean_size": 7.3, "mean_absolute_difference_in_changes_between_members_as_percent_of_their_mean_size": 9.7}}}, {"quantity": "the threshold at 0 K of dissociative ionisation, in eV", "methods_and_checks": ["A threshold is the least energy that an electron has to bring for the parts at rest, with no barrier or resonance calculated, and a negative one means that the step gives out energy. Single points in PySCF, in a triple-zeta basis with diffuse functions (quadruple zeta for CCSD(T)), on ωB97X-D3(BJ) structures, with a shared spin–orbit shift and, unless the value is vertical, zero-point energy. A member may never have been made. Each ion has the lowest form that any start reached. Other isomers weren't searched for, and may lie lower. The check that follows covers only the members that are marked as within it. On 16 measured thresholds of dissociative ionisation (of halomethanes, three hydrides and three carbonyls), ωB97M-V is off by a mean of 0.25 eV (2.1%), which passes the limit of 3% that was set beforehand, as do its trends."], "members": [{"member": "e⁻ + CHBr → CH⁺ + Br + 2 e⁻ (X = H)", "note": "It's within the check. The methods disagree on the spin of CHBr: the triplet is lower in PBE0-D3(BJ), by up to 0.05 eV. The relaxed CHBr is taken as the singlet in every method. In the reference determinant of CCSD(T), CHBr is a mixture of spins (⟨S²⟩ is 0.43, against 0.00 for a pure singlet), which makes CCSD(T) less sure.", "ωB97M-V": 13.98, "PBE0-D3(BJ)": 14.43, "r²SCAN-D4": 14.61, "B2GP-PLYP-D3(BJ)": 14.02, "CCSD(T)": 13.86}, {"member": "e⁻ + CFBr → CF⁺ + Br + 2 e⁻ (X = F)", "note": "It's within the check.", "ωB97M-V": 11.75, "PBE0-D3(BJ)": 12.15, "r²SCAN-D4": 12.29, "B2GP-PLYP-D3(BJ)": 11.81, "CCSD(T)": 11.72}, {"member": "e⁻ + CClBr → CCl⁺ + Br + 2 e⁻ (X = Cl)", "note": "It's within the check.", "ωB97M-V": 11.35, "PBE0-D3(BJ)": 11.75, "r²SCAN-D4": 11.81, "B2GP-PLYP-D3(BJ)": 11.43, "CCSD(T)": 11.37}, {"member": "e⁻ + CBr2 → CBr⁺ + Br + 2 e⁻ (X = Br)", "note": "It's within the check.", "ωB97M-V": 11.32, "PBE0-D3(BJ)": 11.67, "r²SCAN-D4": 11.71, "B2GP-PLYP-D3(BJ)": 11.34, "CCSD(T)": 11.27}, {"member": "e⁻ + CBrI → CI⁺ + Br + 2 e⁻ (X = I)", "note": "It's within the check.", "ωB97M-V": 11.23, "PBE0-D3(BJ)": 11.51, "r²SCAN-D4": 11.52, "B2GP-PLYP-D3(BJ)": 11.15, "CCSD(T)": 11.05}], "agreement": {"margin": 0.05, "all methods": {"on_each_member's_sign": {"agree": 5, "disagree": 0}, "on_each_pair's_order": {"agree": 9, "disagree": 0, "too_close_to_tell": 1}}, "PBE0-D3(BJ) against ωB97M-V": {"on_each_member's_sign": {"agree": 5, "disagree": 0}, "on_each_pair's_order": {"agree": 9, "disagree": 0, "too_close_to_tell": 1}, "mean_difference": 0.376, "mean_absolute_difference_as_percent_of_the_mean_size": 3.2, "mean_absolute_difference_in_changes_between_members_as_percent_of_their_mean_size": 6.6}, "r²SCAN-D4 against ωB97M-V": {"on_each_member's_sign": {"agree": 5, "disagree": 0}, "on_each_pair's_order": {"agree": 9, "disagree": 0, "too_close_to_tell": 1}, "mean_difference": 0.462, "mean_absolute_difference_as_percent_of_the_mean_size": 3.9, "mean_absolute_difference_in_changes_between_members_as_percent_of_their_mean_size": 14.0}, "B2GP-PLYP-D3(BJ) against ωB97M-V": {"on_each_member's_sign": {"agree": 5, "disagree": 0}, "on_each_pair's_order": {"agree": 9, "disagree": 0, "too_close_to_tell": 1}, "mean_difference": 0.024, "mean_absolute_difference_as_percent_of_the_mean_size": 0.5, "mean_absolute_difference_in_changes_between_members_as_percent_of_their_mean_size": 6.1}, "CCSD(T) against ωB97M-V": {"on_each_member's_sign": {"agree": 5, "disagree": 0}, "on_each_pair's_order": {"agree": 9, "disagree": 0, "too_close_to_tell": 1}, "mean_difference": -0.072, "mean_absolute_difference_as_percent_of_the_mean_size": 0.7, "mean_absolute_difference_in_changes_between_members_as_percent_of_their_mean_size": 8.3}}}, {"quantity": "the threshold at 0 K of dissociative attachment, with the electron on what remains, in eV", "methods_and_checks": ["A threshold is the least energy that an electron has to bring for the parts at rest, with no barrier or resonance calculated, and a negative one means that the step gives out energy. Single points in PySCF, in a triple-zeta basis with diffuse functions (quadruple zeta for CCSD(T)), on ωB97X-D3(BJ) structures, with a shared spin–orbit shift and, unless the value is vertical, zero-point energy. A member may never have been made. Each ion has the lowest form that any start reached. Other isomers weren't searched for, and may lie lower. Thresholds of attachment aren't checked against measurements."], "members": [{"member": "e⁻ + CHBr → CH⁻ + Br (X = H)", "note": "The methods disagree on the spin of CHBr: the triplet is lower in PBE0-D3(BJ), by up to 0.05 eV. The relaxed CHBr is taken as the singlet in every method. In the reference determinant of CCSD(T), CHBr is a mixture of spins (⟨S²⟩ is 0.43, against 0.00 for a pure singlet), which makes CCSD(T) less sure.", "ωB97M-V": 2.07, "PBE0-D3(BJ)": 2.05, "r²SCAN-D4": 2.14, "B2GP-PLYP-D3(BJ)": 2.05, "CCSD(T)": 2.07}, {"member": "e⁻ + CFBr → CF⁻ + Br (X = F)", "ωB97M-V": 2.2, "PBE0-D3(BJ)": 2.18, "r²SCAN-D4": 2.14, "B2GP-PLYP-D3(BJ)": 2.13, "CCSD(T)": 2.23}, {"member": "e⁻ + CClBr → CCl⁻ + Br (X = Cl)", "ωB97M-V": 1.4, "PBE0-D3(BJ)": 1.41, "r²SCAN-D4": 1.35, "B2GP-PLYP-D3(BJ)": 1.36, "CCSD(T)": 1.42}, {"member": "e⁻ + CBr2 → CBr⁻ + Br (X = Br)", "ωB97M-V": 1.18, "PBE0-D3(BJ)": 1.2, "r²SCAN-D4": 1.15, "B2GP-PLYP-D3(BJ)": 1.16, "CCSD(T)": 1.19}, {"member": "e⁻ + CBrI → CI⁻ + Br (X = I)", "ωB97M-V": 0.92, "PBE0-D3(BJ)": 0.98, "r²SCAN-D4": 0.93, "B2GP-PLYP-D3(BJ)": 0.96, "CCSD(T)": 0.97}], "agreement": {"margin": 0.05, "all methods": {"on_each_member's_sign": {"agree": 5, "disagree": 0}, "on_each_pair's_order": {"agree": 9, "disagree": 0, "too_close_to_tell": 1}}, "PBE0-D3(BJ) against ωB97M-V": {"on_each_member's_sign": {"agree": 5, "disagree": 0}, "on_each_pair's_order": {"agree": 10, "disagree": 0}, "mean_difference": 0.01, "mean_absolute_difference_as_percent_of_the_mean_size": 1.7, "mean_absolute_difference_in_changes_between_members_as_percent_of_their_mean_size": 5.8}, "r²SCAN-D4 against ωB97M-V": {"on_each_member's_sign": {"agree": 5, "disagree": 0}, "on_each_pair's_order": {"agree": 9, "disagree": 0, "too_close_to_tell": 1}, "mean_difference": -0.012, "mean_absolute_difference_as_percent_of_the_mean_size": 2.8, "mean_absolute_difference_in_changes_between_members_as_percent_of_their_mean_size": 9.3}, "B2GP-PLYP-D3(BJ) against ωB97M-V": {"on_each_member's_sign": {"agree": 5, "disagree": 0}, "on_each_pair's_order": {"agree": 10, "disagree": 0}, "mean_difference": -0.022, "mean_absolute_difference_as_percent_of_the_mean_size": 2.4, "mean_absolute_difference_in_changes_between_members_as_percent_of_their_mean_size": 7.0}, "CCSD(T) against ωB97M-V": {"on_each_member's_sign": {"agree": 5, "disagree": 0}, "on_each_pair's_order": {"agree": 10, "disagree": 0}, "mean_difference": 0.022, "mean_absolute_difference_as_percent_of_the_mean_size": 1.4, "mean_absolute_difference_in_changes_between_members_as_percent_of_their_mean_size": 3.5}}}]}